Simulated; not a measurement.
{"series": "Capture at the (0/-1) level of v_Si in silicon, alone and with a neighbouring defect", "what_changes": "the neighbour", "about": "These values are gathered from the members' own records, and the series may have further members that aren't given here. A pair of members is compared in the methods that have both. The methods disagree on it if two put it in opposite orders, each by more than any stated margin, and it's otherwise too close to tell if one is within that margin. Signs are counted likewise. A percentage is null where the mean size is within the margin. Agreement between methods doesn't show that they're right.", "quantities": [{"quantity": "the level above the valence band, in eV", "methods_and_checks": ["DFT, in supercells of 120 to 224 sites, with the screened hybrid HSE06, r²SCAN with 1/ε∞ of exact exchange (DD-r²SCAN), the middle-range hybrid HISS and plain r²SCAN. Each has its own band edges and its own curves, along the line between the two charges' minima. A small v is a vacancy. HSE06's levels passed their lab check, missing 55 measured ones, mostly in Si, Ge and GaN, by 0.13 eV on average (10% of the gap), while HISS's and r²SCAN's failed it. HSE06's differences within a host missed by 0.14 eV, nearly their own mean size, its only three in oxides were about 0.4 eV too shallow, and no gate oxide or silicon nitride was checked."], "members": [{"member": "v_Si", "note": "Its own record has further notes.", "DD-r²SCAN": 0.72, "HISS": 0.93, "r²SCAN": 0.55}, {"member": "v_Si–v_Si", "note": "Its own record has further notes.", "DD-r²SCAN": 0.72, "HISS": 1.01, "r²SCAN": 0.5}, {"member": "v_Si–H_i", "note": "Its own record has further notes.", "HISS": 0.96, "r²SCAN": 0.55}, {"member": "v_Si–Li_i", "note": "Its own record has further notes.", "HISS": 0.9, "r²SCAN": 0.5}, {"member": "B_Si–v_Si", "note": "Its own record has further notes.", "HISS": 0.91}, {"member": "C_Si–v_Si", "note": "Its own record has further notes.", "HISS": 0.85, "r²SCAN": 0.42}, {"member": "N_Si–v_Si", "note": "Its own record has further notes.", "DD-r²SCAN": 0.81, "r²SCAN": 0.57}, {"member": "v_Si–O_i", "note": "Its own record has further notes.", "HISS": 1.02}, {"member": "v_Si–F_i", "note": "Its own record has further notes.", "HISS": 1.11, "r²SCAN": 0.68}, {"member": "Al_Si–v_Si", "note": "Its own record has further notes.", "DD-r²SCAN": 0.38}, {"member": "S_Si–v_Si", "note": "Its own record has further notes. It's outside the gap in r²SCAN.", "DD-r²SCAN": 0.99}, {"member": "Zn_Si–v_Si", "note": "Its own record has further notes. In Zn_Si–v_Si(0), Zn has left its site. In Zn_Si–v_Si(-1), Zn has left its site."}, {"member": "Ga_Si–v_Si", "note": "Its own record has further notes.", "DD-r²SCAN": 0.61}, {"member": "Ge_Si–v_Si", "note": "Its own record has further notes.", "r²SCAN": 0.52}, {"member": "As_Si–v_Si", "note": "Its own record has further notes.", "DD-r²SCAN": 0.83, "HISS": 1.16}, {"member": "Se_Si–v_Si", "note": "Its own record has further notes. It's outside the gap in r²SCAN.", "HISS": 1.37, "r²SCAN": 0.82}, {"member": "In_Si–v_Si", "note": "Its own record has further notes. In In_Si–v_Si(0), In has left its site. In In_Si–v_Si(-1), In has left its site.", "DD-r²SCAN": 0.57, "r²SCAN": 0.47}, {"member": "Sn_Si–v_Si", "note": "Its own record has further notes. In Sn_Si–v_Si(0), Sn has left its site. In Sn_Si–v_Si(-1), Sn has left its site.", "r²SCAN": 0.48}, {"member": "Sb_Si–v_Si", "note": "Its own record has further notes. In Sb_Si–v_Si(-1), Sb has left its site.", "DD-r²SCAN": 0.82, "HISS": 1.22, "r²SCAN": 0.52}, {"member": "Te_Si–v_Si", "note": "Its own record has further notes.", "DD-r²SCAN": 0.96, "HISS": 1.27, "r²SCAN": 0.71}, {"member": "Bi_Si–v_Si", "note": "Its own record has further notes.", "HISS": 1.08, "r²SCAN": 0.56}]}, {"quantity": "the mean of the two charges' relaxation energies, in eV", "methods_and_checks": ["DFT, in supercells of 120 to 224 sites, with the screened hybrid HSE06, r²SCAN with 1/ε∞ of exact exchange (DD-r²SCAN), the middle-range hybrid HISS and plain r²SCAN. Each has its own band edges and its own curves, along the line between the two charges' minima. A small v is a vacancy. These missed their lab check: 20 in HSE06, mostly in GaN, were too large by 0.17 eV on average (53% of their mean), as an offset and not a factor, though changes within a host were good to 28%."], "members": [{"member": "v_Si", "note": "Its own record has further notes.", "DD-r²SCAN": 0.18}, {"member": "v_Si–v_Si", "note": "Its own record has further notes.", "DD-r²SCAN": 0.19, "HISS": 0.24}, {"member": "v_Si–H_i", "note": "Its own record has further notes.", "DD-r²SCAN": 0.2, "HISS": 0.21, "r²SCAN": 0.18}, {"member": "v_Si–Li_i", "note": "Its own record has further notes.", "HISS": 0.21}, {"member": "B_Si–v_Si", "note": "Its own record has further notes.", "DD-r²SCAN": 0.2, "HISS": 0.22}, {"member": "C_Si–v_Si", "note": "Its own record has further notes. In HSE06 and r²SCAN C_Si–v_Si(-1) changes its electronic state on the way to the conduction band, probably as its remaining hole hops to the carrier's atom.", "r²SCAN": 0.08}, {"member": "N_Si–v_Si", "note": "Its own record has further notes.", "DD-r²SCAN": 0.27, "HISS": 0.32}, {"member": "v_Si–O_i", "note": "Its own record has further notes.", "HISS": 0.18}, {"member": "v_Si–F_i", "note": "Its own record has further notes."}, {"member": "Al_Si–v_Si", "note": "Its own record has further notes.", "DD-r²SCAN": 0.04}, {"member": "S_Si–v_Si", "note": "Its own record has further notes.", "DD-r²SCAN": 0.2}, {"member": "Zn_Si–v_Si", "note": "Its own record has further notes. In Zn_Si–v_Si(0), Zn has left its site. In Zn_Si–v_Si(-1), Zn has left its site. r²SCAN's rests on an extended curve.", "DD-r²SCAN": 0.04, "r²SCAN": 0.02}, {"member": "Ga_Si–v_Si", "note": "Its own record has further notes.", "HISS": 0.18}, {"member": "Ge_Si–v_Si", "note": "Its own record has further notes.", "DD-r²SCAN": 0.18, "HISS": 0.27}, {"member": "As_Si–v_Si", "note": "Its own record has further notes.", "DD-r²SCAN": 0.29, "HISS": 0.34, "r²SCAN": 0.24}, {"member": "Se_Si–v_Si", "note": "Its own record has further notes. r²SCAN's rests on an extended curve.", "HISS": 0.19}, {"member": "In_Si–v_Si", "note": "Its own record has further notes. In In_Si–v_Si(0), In has left its site. In In_Si–v_Si(-1), In has left its site.", "DD-r²SCAN": 0.03, "HISS": 0.05, "r²SCAN": 0.02}, {"member": "Sn_Si–v_Si", "note": "Its own record has further notes. In Sn_Si–v_Si(0), Sn has left its site. In Sn_Si–v_Si(-1), Sn has left its site. In DD-r²SCAN and r²SCAN Sn_Si–v_Si(-1) changes its electronic state on the way to the conduction band, probably as its remaining hole hops to the carrier's atom.", "DD-r²SCAN": 0.05, "r²SCAN": 0.03}, {"member": "Sb_Si–v_Si", "note": "Its own record has further notes. In Sb_Si–v_Si(-1), Sb has left its site.", "HISS": 0.54}, {"member": "Te_Si–v_Si", "note": "Its own record has further notes.", "DD-r²SCAN": 0.18, "HISS": 0.19}, {"member": "Bi_Si–v_Si", "note": "Its own record has further notes.", "r²SCAN": 0.08}]}, {"quantity": "the classical barrier to capturing an electron, in eV, where the level is in the gap and the curves give one under 2.5", "methods_and_checks": ["DFT, in supercells of 120 to 224 sites, with the screened hybrid HSE06, r²SCAN with 1/ε∞ of exact exchange (DD-r²SCAN), the middle-range hybrid HISS and plain r²SCAN. Each has its own band edges and its own curves, along the line between the two charges' minima. A small v is a vacancy. These missed their lab check: half of 16 in HSE06 were 0.12 to 2.3 eV where the measured activation energy is under 0.09, so a high one doesn't show that the real capture is slow."], "members": [{"member": "v_Si", "note": "Its own record has further notes. HSE06's, DD-r²SCAN's, HISS's and r²SCAN's rest on an extended curve.", "DD-r²SCAN": 0.06, "HISS": 0.04, "r²SCAN": 0.01}, {"member": "v_Si–v_Si", "note": "Its own record has further notes. HSE06's and r²SCAN's rest on an extended curve.", "r²SCAN": 0.05}, {"member": "v_Si–H_i", "note": "Its own record has further notes. HSE06's and r²SCAN's rest on an extended curve.", "DD-r²SCAN": 0.06, "HISS": 0.04, "r²SCAN": 0.0}, {"member": "v_Si–Li_i", "note": "Its own record has further notes. HSE06's, DD-r²SCAN's, HISS's and r²SCAN's rest on an extended curve.", "HISS": 0.08}, {"member": "B_Si–v_Si", "note": "Its own record has further notes. HSE06's, DD-r²SCAN's, HISS's and r²SCAN's rest on an extended curve.", "DD-r²SCAN": 0.07, "HISS": 0.04, "r²SCAN": 0.01}, {"member": "C_Si–v_Si", "note": "Its own record has further notes. HSE06's, DD-r²SCAN's, HISS's and r²SCAN's rest on an extended curve. In HSE06 and r²SCAN C_Si–v_Si(-1) changes its electronic state on the way to the conduction band, probably as its remaining hole hops to the carrier's atom."}, {"member": "N_Si–v_Si", "note": "Its own record has further notes.", "HISS": 0.01, "r²SCAN": 0.0}, {"member": "v_Si–O_i", "note": "Its own record has further notes. HSE06's and r²SCAN's rest on an extended curve.", "DD-r²SCAN": 0.06, "HISS": 0.04, "r²SCAN": 0.0}, {"member": "v_Si–F_i", "note": "Its own record has further notes. DD-r²SCAN's and HISS's rest on an extended curve.", "DD-r²SCAN": 0.01, "HISS": 0.0, "r²SCAN": 0.01}, {"member": "Al_Si–v_Si", "note": "Its own record has further notes. DD-r²SCAN's rests on an extended curve."}, {"member": "S_Si–v_Si", "note": "Its own record has further notes.", "DD-r²SCAN": 0.0, "HISS": 0.0}, {"member": "Zn_Si–v_Si", "note": "Its own record has further notes. In Zn_Si–v_Si(0), Zn has left its site. In Zn_Si–v_Si(-1), Zn has left its site. HSE06's, DD-r²SCAN's and r²SCAN's rest on an extended curve."}, {"member": "Ga_Si–v_Si", "note": "Its own record has further notes. DD-r²SCAN's rests on an extended curve.", "r²SCAN": 0.05}, {"member": "Ge_Si–v_Si", "note": "Its own record has further notes. HSE06's, DD-r²SCAN's, HISS's and r²SCAN's rest on an extended curve.", "HISS": 0.09, "r²SCAN": 0.02}, {"member": "As_Si–v_Si", "note": "Its own record has further notes.", "DD-r²SCAN": 0.02, "HISS": 0.0, "r²SCAN": 0.01}, {"member": "Se_Si–v_Si", "note": "Its own record has further notes.", "DD-r²SCAN": 0.01, "HISS": 0.02}, {"member": "In_Si–v_Si", "note": "Its own record has further notes. In In_Si–v_Si(0), In has left its site. In In_Si–v_Si(-1), In has left its site."}, {"member": "Sn_Si–v_Si", "note": "Its own record has further notes. In Sn_Si–v_Si(0), Sn has left its site. In Sn_Si–v_Si(-1), Sn has left its site. HSE06's and DD-r²SCAN's rest on an extended curve. In DD-r²SCAN Sn_Si–v_Si(-1) changes its electronic state on the way to the conduction band, probably as its remaining hole hops to the carrier's atom."}, {"member": "Sb_Si–v_Si", "note": "Its own record has further notes. In Sb_Si–v_Si(-1), Sb has left its site.", "r²SCAN": 0.08}, {"member": "Te_Si–v_Si", "note": "Its own record has further notes. HSE06's and DD-r²SCAN's rest on an extended curve.", "DD-r²SCAN": 0.0, "HISS": 0.0, "r²SCAN": 0.01}, {"member": "Bi_Si–v_Si", "note": "Its own record has further notes."}]}, {"quantity": "the classical barrier to capturing a hole, in eV, where the level is in the gap and the curves give one under 2.5", "methods_and_checks": ["DFT, in supercells of 120 to 224 sites, with the screened hybrid HSE06, r²SCAN with 1/ε∞ of exact exchange (DD-r²SCAN), the middle-range hybrid HISS and plain r²SCAN. Each has its own band edges and its own curves, along the line between the two charges' minima. A small v is a vacancy. These missed their lab check: half of 16 in HSE06 were 0.12 to 2.3 eV where the measured activation energy is under 0.09, so a high one doesn't show that the real capture is slow."], "members": [{"member": "v_Si", "note": "Its own record has further notes. HSE06's is 0.8 to 1.7, by where the extension begins."}, {"member": "v_Si–v_Si", "note": "Its own record has further notes. HSE06's and DD-r²SCAN's rest on an extended curve."}, {"member": "v_Si–H_i", "note": "Its own record has further notes. HSE06's is 0.4 to over 2.5, by where the extension begins. r²SCAN's rests on an extended curve. In HSE06 the range of the hole's barrier includes an extension from a point at which two orbitals seem to mix, which tends to be too high."}, {"member": "v_Si–Li_i", "note": "Its own record has further notes. HSE06's, DD-r²SCAN's, HISS's and r²SCAN's rest on an extended curve."}, {"member": "B_Si–v_Si", "note": "Its own record has further notes. HSE06's is 0.4 to 2.1, by where the extension begins. HISS's and r²SCAN's rest on an extended curve. In HSE06 the range of the hole's barrier includes an extension from a point at which two orbitals seem to mix, which tends to be too high."}, {"member": "C_Si–v_Si", "note": "Its own record has further notes. HSE06's, DD-r²SCAN's, HISS's and r²SCAN's rest on an extended curve."}, {"member": "N_Si–v_Si", "note": "Its own record has further notes. HSE06's is not found, as the level stops moving. In HSE06 the carrier moves to other atoms on the way to the valence band, and the curves follow it."}, {"member": "v_Si–O_i", "note": "Its own record has further notes. HSE06's is over 2.5. r²SCAN's rests on an extended curve."}, {"member": "v_Si–F_i", "note": "Its own record has further notes. HSE06's and r²SCAN's rest on an extended curve."}, {"member": "Al_Si–v_Si", "note": "Its own record has further notes. HSE06's is not found, as too few points count. In HSE06 the carrier moves to other atoms on the way to the valence band, and the curves follow it."}, {"member": "S_Si–v_Si", "note": "Its own record has further notes. HSE06's is not found, as the level stops moving."}, {"member": "Zn_Si–v_Si", "note": "Its own record has further notes. In Zn_Si–v_Si(0), Zn has left its site. In Zn_Si–v_Si(-1), Zn has left its site. HSE06's is over 2.5."}, {"member": "Ga_Si–v_Si", "note": "Its own record has further notes. HSE06's and DD-r²SCAN's rest on an extended curve."}, {"member": "Ge_Si–v_Si", "note": "Its own record has further notes. HSE06's rests on an extended curve."}, {"member": "As_Si–v_Si", "note": "Its own record has further notes. HSE06's is not found, as the level stops moving. In HSE06 the carrier moves to other atoms on the way to the valence band, and the curves follow it."}, {"member": "Se_Si–v_Si", "note": "Its own record has further notes. HSE06's is 1.3 to over 2.5, by where the extension begins. In HSE06 the range of the hole's barrier includes an extension from a point at which two orbitals seem to mix, which tends to be too high."}, {"member": "In_Si–v_Si", "note": "Its own record has further notes. In In_Si–v_Si(0), In has left its site. In In_Si–v_Si(-1), In has left its site. HSE06's is not found, as the level stops moving."}, {"member": "Sn_Si–v_Si", "note": "Its own record has further notes. In Sn_Si–v_Si(0), Sn has left its site. In Sn_Si–v_Si(-1), Sn has left its site. HSE06's is over 2.5. r²SCAN's rests on an extended curve."}, {"member": "Sb_Si–v_Si", "note": "Its own record has further notes. In Sb_Si–v_Si(-1), Sb has left its site. HSE06's is not found, as the level stops moving. In HSE06 the carrier moves to other atoms on the way to the valence band, and the curves follow it."}, {"member": "Te_Si–v_Si", "note": "Its own record has further notes. HSE06's and DD-r²SCAN's rest on an extended curve."}, {"member": "Bi_Si–v_Si", "note": "Its own record has further notes. HSE06's is 1.0 to over 2.5, by where the extension begins. HISS's and r²SCAN's rest on an extended curve. In HSE06 the range of the hole's barrier includes an extension from a point at which two orbitals seem to mix, which tends to be too high."}]}]}